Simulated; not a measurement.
{"property": "how strain changes a hop's barrier", "host": "zinc-blende AlAs", "formula": "AlAs", "defect": "an interstitial H", "symbol": "H_i", "method": "Plane-wave PAW DFT, in a supercell of 256 sites with one k-point away from Γ, Gaussian smearing of 0.01 eV and no symmetry, at 0 K and without vibrations, dispersion or spin–orbit coupling. The starts are the lowest form and the highest saddle of the lowest path for long-range travel that a search with elastic bands had found in r²SCAN, without strain and with an older build. r²SCAN relaxed the atoms to 0.005 eV/Å without strain, and to 0.01 at each strain of the series. The saddle, to twice those forces, came from a minimum-mode search that tested its curvature and order once but not its ends, and was mostly followed by relaxations across that mode and our own Newton steps along it. HSE06 and PBEsol each moved the atoms again, without strain. Each method has its own lattice and elastic constants, and its cutoff's middle is 570 eV in r²SCAN, 510 eV in HSE06 and 510 eV in PBEsol. Each relaxed cell was searched for lower electronic states. A strained one starts from the unstrained structure and magnetic order, so another form may come lower under strain. Dipoles come from the stress less the perfect supercell's, averaged over the defect's own symmetry. Charged formation energies have Kumagai and Oba's correction, with r²SCAN's static permittivity and its slope in the strain. Their dipoles take the band edge's own slope, in place of the program's estimated offset. A barrier is a plain difference of energies.", "known_error": "This kind missed its check against measurements. The main methods missed five measured migration volumes, all small, by 93% of their mean size on average. Only one was in a host with a gap, germanium, where r²SCAN has the right sign but over twice the size. No saddle's anisotropy was checked. A migration volume can depend on the supercell's size, mostly in oxides and Ge. In r²SCAN a larger supercell changed 13 of 77 migration volumes by over 10% and 0.5 Å³, with a median of 19% among those. Ten of them were among the 32 in oxides, and two among the five in Ge.", "definitions": "Strain and stress are positive in tension. The conventional cell's a lies along x and its b in the plane of x and y, and tensors are listed as xx, yy, zz, yz, xz and xy. The elastic dipole is minus the formation energy's slope in the strain, with the atoms' chemical potentials fixed. The relaxation volume is that energy's slope in the pressure, where 1 Å³ is 6.24 meV/GPa. It's the crystal's change of volume at a fixed number of sites. An atom's listed neighbours are only its nearest, and may leave out bonds that are over about a tenth longer. A charged defect's values depend on where its electrons go, and have the Fermi level tied to the valence band's top unless they name the conduction band. Where a strain splits either edge, dipoles and slopes take its mean. The barrier is the saddle's energy over the lowest form's, which needn't lie beside it, and leaves out the defect's formation. The migration dipole is the saddle's less the mean over the lowest form's orientations, and a positive migration volume means that pressure raises the barrier. Under biaxial strain the crystal is a film on the named plane with a free face, and under uniaxial stress a bar along the named direction with free sides, both by linear elasticity. Slopes are for the printed orientation under each equivalent plane or direction. The series takes at each sign the one that lowers the energy most, as if the defect could turn, and does so for the form and the saddle separately, so it gives the easiest copy of this hop, which needn't be enough for long-range travel. The barrier's slopes hold only while a strain splits the lowest form's orientations by less than kT.", "notes": ["This charge needn't be the stable one at a given Fermi level."], "host_crystal": {"space_group": "F-43m", "a_b_c_Å": {"r²SCAN": [5.679, 5.679, 5.679], "HSE06": [5.682, 5.682, 5.682], "PBEsol": [5.674, 5.674, 5.674]}, "volume_per_atom_Å3": {"r²SCAN": 22.89, "HSE06": 22.94, "PBEsol": 22.83}, "bulk_modulus_GPa": {"r²SCAN": 76, "HSE06": 76, "PBEsol": 72}, "elastic_constants_in_r²SCAN_GPa": {"C11": 116, "C12": 55, "C44": 58}, "band_gap_eV": {"r²SCAN": 1.81, "HSE06": 2.09, "PBEsol": 1.34}, "gap_under_pressure_meV_per_GPa": {"r²SCAN": -19.6, "HSE06": -20.7, "PBEsol": -23.3}}, "lowest_form": {"charge": -1, "net_spin_μB": 0, "structure_in_r²SCAN": {"point_group_within_0.04_Å": "mm2", "in_words": "One H lies between the sites, with 2 Al at 1.86 Å. The host's other largest moves are Al by 0.44 Å and Al by 0.44 Å.", "nearest_atoms_Å": ["H 0.00 0.00 0.00", "Al -0.93 -1.14 -1.14", "Al -0.93 1.14 1.14"]}, "Bader_charges_and_volumes_in_r²SCAN": "H -0.81 e and 8.7 Å³; the perfect host's Al +2.11 e and 7.2 Å³; the perfect host's As -2.11 e and 38.6 Å³", "elastic_dipole_eV": {"r²SCAN": [1.0, -0.1, -0.1, -2.1, 0.0, 0.0], "HSE06": [0.7, -0.2, -0.2, -1.9, 0.0, 0.0], "PBEsol": [0.0, -0.7, -0.7, -1.7, 0.0, 0.0]}, "relaxation_volume_Å3": {"r²SCAN": 0.6, "HSE06": 0.2, "PBEsol": -1.0}, "relaxation_volume_with_the_Fermi_level_at_the_conduction_band_Å3": {"r²SCAN": 3.7, "HSE06": 3.5, "PBEsol": 2.8}}, "saddle": {"charge": -1, "net_spin_μB": 0, "structure_in_r²SCAN": {"point_group_within_0.04_Å": "mm2", "in_words": "One H lies between the sites, with 1 Al at 1.67 Å. The host's other largest moves are Al by 0.42 Å, As by 0.33 Å and As by 0.33 Å.", "nearest_atoms_Å": ["H 0.00 0.00 0.00", "Al 0.00 0.00 -1.67", "As 1.64 -1.64 -0.78", "As -1.64 1.64 -0.78"]}, "Bader_charges_and_volumes_in_r²SCAN": "H -0.73 e and 9.0 Å³", "elastic_dipole_eV": {"r²SCAN": [4.1, 4.1, -4.0, 0.0, 0.0, -7.4], "HSE06": [3.8, 3.8, -4.2, 0.0, 0.0, -7.2], "PBEsol": [2.8, 2.8, -4.2, 0.0, 0.0, -6.6]}, "relaxation_volume_Å3": {"r²SCAN": 2.9, "HSE06": 2.4, "PBEsol": 1.1}, "relaxation_volume_with_the_Fermi_level_at_the_conduction_band_Å3": {"r²SCAN": 6.0, "HSE06": 5.7, "PBEsol": 4.8}}, "hop": {"largest_moves_between_its_ends": "H by (-2.5, -2.5, 0.0) Å", "barrier_eV": {"r²SCAN": 1.31, "HSE06": 1.28, "PBEsol": 1.19}, "migration_dipole_eV": {"r²SCAN": [3.8, 3.8, -4.3, 0.0, 0.0, -7.4], "HSE06": [3.7, 3.7, -4.3, 0.0, 0.0, -7.2], "PBEsol": [3.3, 3.3, -3.8, 0.0, 0.0, -6.6]}, "migration_volume_Å3": {"r²SCAN": 2.3, "HSE06": 2.2, "PBEsol": 2.0}, "slopes_of_the_barrier": {"meV_per_%_of_biaxial_strain": {"(0 0 1)": {"r²SCAN": -117, "HSE06": -114, "PBEsol": -103}, "(0 1 0), (1 0 0)": {"r²SCAN": 41, "HSE06": 41, "PBEsol": 38}}, "meV_per_%_of_strain_under_uniaxial_stress": {"[1 1 0]": {"r²SCAN": 18, "HSE06": 18, "PBEsol": 17}, "[1 -1 0]": {"r²SCAN": -133, "HSE06": -129, "PBEsol": -118}, "[1 0 -1], [0 1 1], [0 1 -1], [1 0 1]": {"r²SCAN": 20, "HSE06": 20, "PBEsol": 19}}}, "classical_rates_with_an_assumed_prefactor_of_1e13_per_s": {"at_400_°C": {"log10_of_hops_per_s": {"r²SCAN": 3.2, "HSE06": 3.4, "PBEsol": 4.1}, "factor_at_1_GPa_of_pressure": {"r²SCAN": 0.78, "HSE06": 0.79, "PBEsol": 0.81}, "range_of_the_methods_in_decades": 0.9}}}, "agreement_of_the_methods": "Each of the defect's volumes and slopes has 3 methods. Of the 10 that aren't close to zero, they differ on the sign of 1 (the volume of the lowest form), and their range is a median 13% of the largest size.", "series_in_r²SCAN": {"hydrostatic_pressure": {"volume_change_%": [-1.5, 0.0, 1.5], "pressure_GPa": [1.17, 0.0, -1.1], "lowest_form": {"mean_distance_from_H_to_its_2_nearest_Al_Å": [1.862, 1.863, 1.861]}, "saddle": {"mean_distance_from_H_to_its_1_nearest_Al_Å": [1.668, 1.667, 1.666]}, "barrier_eV": [1.326, 1.309, 1.293]}, "biaxial_strain_on_(0 0 1)_unless_another_is_named": {"strain_%": [-2.0, -1.0, 0.0, 1.0, 2.0], "stress_GPa": [-2.55, -1.23, 0.0, 1.15, 2.24], "volume_change_per_unit_strain": 1.05, "lowest_form": {"plane": ["(1 0 0)", "(1 0 0)", null, "(0 0 1)", "(0 0 1)"], "mean_distance_from_H_to_its_2_nearest_Al_Å": [1.837, 1.85, 1.863, 1.856, 1.849]}, "saddle": {"plane": ["(0 1 0)", "(0 1 0)", null, "(0 0 1)", "(0 0 1)"], "mean_distance_from_H_to_its_1_nearest_Al_Å": [1.656, 1.662, 1.667, 1.656, 1.646]}, "barrier_eV": [1.241, 1.279, 1.309, 1.198, 1.082]}, "uniaxial_stress_along_[1 1 0]_unless_another_is_named": {"strain_%": [-1.0, 0.0, 1.0], "stress_GPa": [-1.2, 0.0, 1.15], "volume_change_per_unit_strain": 0.52, "lowest_form": {"direction": ["[0 1 1]", null, "[0 1 -1]"], "mean_distance_from_H_to_its_2_nearest_Al_Å": [1.85, 1.863, 1.861]}, "saddle": {"direction": ["[1 0 -1]", null, "[1 -1 0]"], "mean_distance_from_H_to_its_1_nearest_Al_Å": [1.665, 1.667, 1.655]}, "barrier_eV": [1.317, 1.309, 1.19]}}, "run_times": ["r²SCAN relaxation and search for lower states of the perfect supercell, in the DFT code (256 atoms): 209 s on 32 vCPUs (AMD EPYC).", "r²SCAN relaxation and search for lower states, in the DFT code (257 atoms): 248 s on 32 vCPUs (AMD EPYC).", "r²SCAN relaxations and searches for lower states under strain of the perfect supercell, in the DFT code, 8 runs (256 atoms): 354 to 927 s each on 32 vCPUs (AMD EPYC).", "r²SCAN relaxations and searches for lower states under strain, in the DFT code (257 atoms): 1,919 s on 32 vCPUs (AMD EPYC).", "r²SCAN saddle search and search for lower states, in the DFT code (257 atoms): 1,771 s on 32 vCPUs (AMD EPYC).", "r²SCAN saddle searches and searches for lower states under strain, in the DFT code (257 atoms): 1,992 s on 32 vCPUs (AMD EPYC).", "HSE06 relaxation and search for lower states of the perfect supercell, in the DFT code (256 atoms): 82 s on one H200.", "HSE06 relaxation and search for lower states, in the DFT code (257 atoms): 92 s on one H200.", "HSE06 saddle search and search for lower states, in the DFT code (257 atoms): 88 s on one H200.", "PBEsol relaxation and search for lower states of the perfect supercell, in the DFT code (256 atoms): 132 s on 32 vCPUs (AMD EPYC).", "PBEsol relaxation and search for lower states, in the DFT code (257 atoms): 184 s on 32 vCPUs (AMD EPYC).", "PBEsol saddle search and search for lower states, in the DFT code (257 atoms): 224 s on 32 vCPUs (AMD EPYC)."]}